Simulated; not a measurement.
{"formula": "BaSmAgS3", "space_group": "Cmcm", "property": "relaxed structure and formation energy", "method": {"name": "r²SCAN+rVV10", "program": "our DFT code"}, "notes": ["A learned potential took the relaxation's first steps, and DFT finished it. No distortion of lower symmetry was looked for, except any that an order of spins or orbitals brings, so the crystal may be unstable against one.", "The hull is built from a list of measured and predicted phases of these elements, in the same method. Most of those were relaxed by a learned potential and then loosely by DFT, which in a few left the potential's cell as it was.", "A label such as S1 counts that element's sites, in the structure's order.", "Sm is calculated as trivalent, with its 4f electrons held in the core, so their moment and levels are left out. Its PAW file is pslibrary's, regenerated with an added f projector that was set by agreement with VASP.", "Holding 4f in the core leaves false steps in formation energy from one lanthanide to the next. The energy above the hull mostly cancels these steps. A frozen 4f shell overstates the lanthanides' contraction. In our r²SCAN tests against measured cells, insulators' volumes were typically 2% too large with Pr or Nd and 1 to 2% too small with Dy to Tm, against 0.5% too large with Y, La or Lu. Sm's empty 4f level may really lie below the conduction band, and narrow the gap.", "r²SCAN+rVV10 puts Cu's and Ag's filled d levels too high, so such a compound's gap is typically 0.6 to 1.1 eV too narrow, and can close."], "caution": "Some of these results are doubtful; see the notes after them.", "structure": {"cell": {"a": 4.152, "b": 13.672, "c": 10.42}, "sites": [["Ag", "4c", 0, 0.4698, 0.25], ["Ba", "4c", 0, 0.7469, 0.25], ["Sm", "4a", 0, 0, 0], ["S", "4c", 0, 0.0781, 0.25], ["S", "8f", 0, 0.3635, 0.054]], "relaxed_in": "r²SCAN+rVV10", "before_relaxation": {"source": "a calculated one from the Open Quantum Materials Database", "space_group": "Cmcm", "cell": {"a": 4.179, "b": 13.845, "c": 10.534}, "sites": [["Ag", "4c", 0, 0.4683, 0.25], ["Ba", "4c", 0, 0.7462, 0.25], ["Sm", "4a", 0, 0, 0], ["S", "4c", 0, 0.0775, 0.25], ["S", "8f", 0, 0.3645, 0.0537]]}}, "values": {"formation_energy_eV_per_atom": -1.923, "energy_above_hull_meV_per_atom": 0, "band_gap_eV": 1.87, "gap_is_direct": false, "least_direct_gap_eV": 2.15, "density_g_per_cm3": 5.52, "volume_Å3_per_atom": 24.64, "magnetic_order_without_4f_moments": "none", "dimensions_of_bonding": 3, "is_polar": false, "nearest_neighbours_Å": {"Ag–S": 2.51, "Sm–S": 2.82, "Ba–S": 3.1}, "neighbours": {"Ag": "4 S (2 at 2.51 and 2 at 2.55 Å) and 4 Sm at 3.36 Å [AgS₄ tetrahedron]", "Ba": "8 S (2 at 3.10, 4 at 3.32 and 2 at 3.51 Å)", "Sm": "6 S (2 at 2.82 and 4 at 2.85 Å) and 4 Ag at 3.36 Å [SmS₆ octahedron, angles 86 to 94°]", "S1": "2 Ag at 2.55 Å (109° apart), 2 Sm at 2.82 Å and 2 Ba at 3.10 Å", "S2": "1 Ag at 2.51 Å, 2 Sm at 2.85 Å and 3 Ba (2 at 3.32 and 1 at 3.51 Å)"}, "shortest_distances_of_other_pairs_Å": {"Ag–Ba": 3.69}, "lowest_mixture_of_other_formulas": [{"formula": "BaSm2S4", "space_group": "Pnma", "share_of_atoms": 0.467, "formation_energy_eV_per_atom": -2.478, "structure_is_from": "the Materials Project"}, {"formula": "Ba2SmAg5S6", "space_group": "C2/m", "share_of_atoms": 0.467, "formation_energy_eV_per_atom": -1.249, "structure_is_by_analogy": true}, {"formula": "BaS", "space_group": "Fm-3m", "share_of_atoms": 0.067, "formation_energy_eV_per_atom": -2.448, "structure_is_from": "the Materials Project"}], "energy_above_that_mixture_meV_per_atom": -20}, "notes_on_the_results": {"notes": ["Through its 4 S, Ag shares edges with 3 Ba and 4 Sm, and corners with 2 Ag (Ag–S–Ag 109°) and 4 Ba. Through its 8 S, Ba shares faces with 2 Ba, edges with 3 Ag, 4 Ba and 6 Sm, and corners with 4 Ag and 4 Sm. Through its 6 S, Sm shares edges with 4 Ag, 6 Ba and 2 Sm, and corners with 4 Ba and 2 Sm (Sm–S–Sm 135°).", "The formation energy is relative to fcc Ag, bcc Ba, rhombohedral Sm and orthorhombic S₈.", "Learned potentials relaxed some other structures of this formula and put them higher, and DFT didn't calculate them, so one may still be lower. The nearest is in space group C2/m, and is estimated to lie about 25 meV per atom higher.", "The relaxed crystal is itself among the listed phases, one from Alexandria.", "No moments survive from a start with parallel spins.", "The band gap is indirect, from Γ to the zone-boundary point k = (0, 1, 0). The least direct gap lies at the zone-boundary point k = (0, 1, 0). Here k is in the reciprocal axes of the conventional cell."], "on_the_method": {"known_error": "On compounds with a large volume per atom in our tests, it missed measured formation enthalpies by 0.06 eV per atom and volumes by 1.7% on average. Its competing phases and elements may have used any of our builds. Put on one zero, their energies agreed within 0.13 meV per atom in nine of ten, but about one magnetic run in fifty ended in another state."}}, "run_times": {"relaxation_and_ground_state": ["The learned potential PET-OMat, first guess at the structure, which DFT may not use (12 atoms): 14 s on 4 vCPUs (AMD EPYC).", "Our DFT code, r²SCAN+rVV10 single point, 2 runs (12 atoms): 26 s (48 k-points, spin-polarised) and 26 s (144 k-points) on 4 vCPUs (Intel Xeon).", "Our DFT code, r²SCAN+rVV10 relaxation (12 atoms, 48 k-points, 5 steps): 15 s on 16 vCPUs (Intel Xeon).", "Our DFT code, r²SCAN+rVV10 single point with band energies (12 atoms, 48 k-points, bands at 52 k-points): 14 s on 16 vCPUs (Intel Xeon).", "Our DFT code, r²SCAN+rVV10 single point with band energies (12 atoms, 48 k-points, bands at 8 k-points): 16 s on 4 vCPUs (Intel Xeon).", "Together these used 13 vCPU-minutes."]}}